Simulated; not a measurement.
{"formula": "Ce2Ni4GeSi3", "space_group": "P-4m2", "property": "relaxed structure and formation energy", "method": {"name": "r²SCAN", "program": "dft", "known_error": "On alloys and other crystals with few anions or none in our tests, it missed measured formation enthalpies by 0.05 eV per atom and volumes by 1.5% on average. Its competing phases and elements may have used any of our builds. Put on one zero, their energies agreed within 0.13 meV per atom in nine of ten, but about one magnetic run in fifty ended in another state."}, "notes": ["A learned potential took the relaxation's first steps, and DFT finished it. No distortion of lower symmetry was looked for, except any that an order of spins or orbitals brings, so the crystal may be unstable against one.", "The hull is built from a list of measured and predicted phases of these elements, in the same method. Most of those were relaxed by a learned potential and then loosely by DFT, which in a few left the potential's cell as it was.", "In our tests the cohesive energies of 22 transition metals missed by 0.4 eV per atom on average, and a compound carries its elements' errors in proportion.", "The states at the Fermi level are averaged over about 0.1 eV.", "A label such as Ni1 counts that element's sites, in the structure's order.", "Our list of phases has no other structure of this formula, so none was compared.", "r²SCAN leaves the 4f electron of trivalent Ce at the Fermi level, which can make an insulator a metal. A partly filled 4f shell has several states in r²SCAN, and a calculation can end in one that is up to 0.1 eV per atom above the lowest.", "r²SCAN can give a metal moments that are too large, or that the real one lacks, and can choose the wrong order.", "The moment on Ce is the spin alone, without the orbital moment, which opposes the spin and is usually larger."], "values": {"formation_energy_eV_per_atom": -0.784, "energy_above_hull_meV_per_atom": 10, "cohesive_energy_eV_per_atom": 5.23, "band_gap_eV": 0.0, "states_at_fermi_level_per_eV_per_atom": 0.7, "unenhanced_sommerfeld_coefficient_mJ_per_K2_per_mol_of_atoms": 1.64, "density_g_per_cm3": 7.2, "volume_Å3_per_atom": 15.5, "magnetic_order": "antiferromagnetic", "kind_of_order_is_decided_in_this_method": true, "net_moment_μB_per_formula_unit": 0.0, "dimensions_of_bonding": 3, "is_polar": false, "nearest_neighbours_Å": {"Ni–Si": 2.34, "Ni–Ge": 2.35, "Ce–Si": 3.08}, "neighbours": {"Ce": "6 Si (4 at 3.08 and 2 at 3.14 Å), 8 Ni (4 at 3.09 and 4 at 3.10 Å) and 2 Ge at 3.14 Å [1 more Si at 3.53 Å]", "Ni1 and Ni2": "4 Si at 2.35 Å, 4 Ni at 2.86 Å and 4 Ce at 3.09 Å", "Ni3": "3 Si (1 at 2.34 and 2 at 2.35 Å), 2 Ge at 2.35 Å and 4 Ce at 3.10 Å", "Ge": "4 Ni at 2.35 Å, 4 Si at 2.86 Å and 4 Ce at 3.14 Å", "Si1": "4 Ni at 2.35 Å, 4 Ge at 2.86 Å and 4 Ce at 3.14 Å", "Si2": "5 Ni (1 at 2.34 and 4 at 2.35 Å) and 4 Ce at 3.08 Å [1 more Ce at 3.53 Å]"}, "shortest_distances_of_other_pairs_Å": {"Si–Si": 3.72}, "lowest_mixture_of_other_formulas": [{"formula": "CeNi2Si2", "space_group": "P4/nmm", "share_of_atoms": 0.75, "formation_energy_eV_per_atom": -0.823, "structure_is_by_analogy": true}, {"formula": "CeNi2Ge2", "space_group": "P4/nmm", "share_of_atoms": 0.25, "formation_energy_eV_per_atom": -0.705, "structure_is_by_analogy": true}], "energy_above_that_mixture_meV_per_atom": 10}, "structure": {"cell": {"a": 4.046, "c": 9.47}, "sites": [["Ce", "2g", 0, 0.5, 0.247], ["Ni", "1a", 0, 0, 0], ["Ni", "1b", 0.5, 0.5, 0], ["Ni", "2g", 0, 0.5, 0.6273], ["Ge", "1c", 0.5, 0.5, 0.5], ["Si", "1d", 0, 0, 0.5], ["Si", "2g", 0, 0.5, 0.8745]], "relaxed_in": "r²SCAN", "before_relaxation": {"source": "a calculated one from the Alexandria database", "space_group": "P-4m2", "cell": {"a": 4.06, "c": 9.503}, "sites": [["Ce", "2g", 0, 0.5, 0.2453], ["Ni", "1a", 0, 0, 0], ["Ni", "1b", 0.5, 0.5, 0], ["Ni", "2g", 0, 0.5, 0.6286], ["Ge", "1c", 0.5, 0.5, 0.5], ["Si", "1d", 0, 0, 0.5], ["Si", "2g", 0, 0.5, 0.8738]]}}, "notes_on_the_results": {"notes": ["The formation energy is relative to fcc Ce, ferromagnetic fcc Ni, diamond Ge and diamond Si.", "The CeNi₂Si₂ in the mixture lies 16 meV per atom below a measured form, which is in space group I4/mmm (COD 1526699)."]}, "run_times": {"relaxation_and_ground_state": ["The learned potential PET-OMat, first guess at the structure, which DFT may not use (10 atoms): 8 s on 4 vCPUs (Intel Xeon).", "r²SCAN single point, 8 runs (10 atoms): from 10 s (64 k-points, spin-polarised) to 94 s (576 k-points, spin-polarised) on 4 vCPUs (Intel Xeon), summing to 4.8 min.", "r²SCAN single point, 8 runs (spin-polarised): from 23 s (20 atoms, 196 k-points, light settings) to 1.9 min (40 atoms, 96 k-points, light settings) on 16 vCPUs (Intel Xeon), summing to 9.1 min.", "r²SCAN relaxation, 2 runs (spin-polarised, 5 steps): 42 s (10 atoms, 256 k-points) and 2.2 min (20 atoms, 128 k-points) on 16 vCPUs (Intel Xeon).", "r²SCAN single point with band energies (20 atoms, 288 k-points, bands at 143 k-points, spin-polarised): 2.0 min on 16 vCPUs (Intel Xeon).", "Together these used 4.1 vCPU-hours."]}}